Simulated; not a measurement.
{"formula": "MnP2O7", "space_group": "P-1", "property": "infrared spectrum", "method": {"name": "r²SCAN+U (U = 1.7 eV on Mn), from the harmonic vibrations at Γ and the Born charges, with those charges from Berry phases, and with the electronic permittivity in HSE06", "program": "dft", "known_error": "In our tests of r²SCAN on 200 measured infrared and Raman lines of 41 crystals, half of the frequencies were within 1.6% and nine in ten within 7%, soft ones worst, but no intensity was compared with a measurement; none of those tests was on a magnet."}, "notes": ["In our tests HSE06's electronic permittivity was 5% below the measured one in MnO, and 7 to 25% below PBEsol+U's in four oxides.", "By symmetry, the optical modes are 27Ag, seen in Raman spectra alone; and 30Au, seen in infrared spectra alone.", "Only a few kinds of bond are examined in naming a mode's motion, so it may also stretch others.", "The lines are at their harmonic, transverse frequencies. Stability away from Γ wasn't calculated. Intensities are areas, averaged over directions and for a mole of the formula as it's written. A relative one has the largest as 100, and is null where symmetry forbids the line. Only the main shares of the kinetic energy are given.", "The remaining notes are on the crystal's structure and ground state.", "In our tests on oxides, the gap in r²SCAN with a U missed measured ones by 0.5 eV on average, and was about as often too wide as too narrow.", "r²SCAN+U can choose the wrong magnetic order, or give one to a crystal that really has none."], "structure": {"cell": {"a": 4.684, "b": 6.744, "c": 7.778, "alpha": 91.31, "beta": 92.82, "gamma": 105.45}, "sites": [["Mn", "1a", 0, 0, 0], ["Mn", "1h", 0.5, 0.5, 0.5], ["P", "2i", 0.0229, 0.6378, 0.2616], ["P", "2i", 0.3886, 0.7544, 0.8109], ["O", "2i", 0.1231, 0.8289, 0.1579], ["O", "2i", 0.1452, 0.3331, 0.5816], ["O", "2i", 0.1929, 0.534, 0.864], ["O", "2i", 0.2045, 0.9081, 0.8236], ["O", "2i", 0.2954, 0.5626, 0.3047], ["O", "2i", 0.3448, 0.2093, 0.0618], ["O", "2i", 0.4548, 0.7344, 0.622]], "relaxed_in": "r²SCAN+U (U = 1.7 eV on Mn)", "starting_structure": "a calculated one from the Materials Project"}, "values": {"infrared_active_lines": 30, "strongest_line_cm-1": 1006, "its_intensity_km_per_mol": 3095, "total_intensity_km_per_mol": 13715, "highest_polar_longitudinal_frequency_cm-1": 1238, "lines": [{"frequency_cm-1": 95, "symmetry": "Ag", "relative_intensity": null, "raman_active": true, "kinetic_energy": "O 86%"}, {"frequency_cm-1": 101, "symmetry": "Ag", "relative_intensity": null, "raman_active": true, "kinetic_energy": "O 89%", "motion": "bends P₂O₇ groups"}, {"frequency_cm-1": 118, "symmetry": "Ag", "relative_intensity": null, "raman_active": true, "kinetic_energy": "O 77%, P 23%"}, {"frequency_cm-1": 151, "symmetry": "Au", "relative_intensity": 0, "raman_active": false, "kinetic_energy": "O 61%, Mn 27%"}, {"frequency_cm-1": 183, "symmetry": "Au", "relative_intensity": 0, "raman_active": false, "kinetic_energy": "O 67%, Mn 17%, P 16%"}, {"frequency_cm-1": 214, "symmetry": "Au", "relative_intensity": 0, "raman_active": false, "kinetic_energy": "O 84%", "motion": "bends P₂O₇ groups"}, {"frequency_cm-1": 215, "symmetry": "Ag", "relative_intensity": null, "raman_active": true, "kinetic_energy": "O 76%, P 24%"}, {"frequency_cm-1": 225, "symmetry": "Ag", "relative_intensity": null, "raman_active": true, "kinetic_energy": "O 76%, P 24%"}, {"frequency_cm-1": 235, "symmetry": "Ag", "relative_intensity": null, "raman_active": true, "kinetic_energy": "O 81%, P 19%"}, {"frequency_cm-1": 242, "symmetry": "Au", "relative_intensity": 0, "raman_active": false, "kinetic_energy": "O 67%, Mn 28%", "motion": "bends P₂O₇ groups"}, {"frequency_cm-1": 258, "symmetry": "Au", "relative_intensity": 0, "raman_active": false, "kinetic_energy": "O 73%, Mn 17%", "motion": "bends P₂O₇ groups"}, {"frequency_cm-1": 272, "symmetry": "Au", "relative_intensity": 1, "raman_active": false, "kinetic_energy": "O 51%, Mn 37%"}, {"frequency_cm-1": 282, "symmetry": "Au", "relative_intensity": 3, "raman_active": false, "kinetic_energy": "O 81%"}, {"frequency_cm-1": 286, "symmetry": "Ag", "relative_intensity": null, "raman_active": true, "kinetic_energy": "O 85%, P 15%"}, {"frequency_cm-1": 313, "symmetry": "Ag", "relative_intensity": null, "raman_active": true, "kinetic_energy": "O 86%"}, {"frequency_cm-1": 314, "symmetry": "Au", "relative_intensity": 3, "raman_active": false, "kinetic_energy": "O 65%, Mn 27%", "motion": "bends P₂O₇ groups"}, {"frequency_cm-1": 317, "symmetry": "Au", "relative_intensity": 0, "raman_active": false, "kinetic_energy": "Mn 52%, O 46%"}, {"frequency_cm-1": 327, "symmetry": "Au", "relative_intensity": 7, "raman_active": false, "kinetic_energy": "O 49%, Mn 46%"}, {"frequency_cm-1": 352, "symmetry": "Ag", "relative_intensity": null, "raman_active": true, "kinetic_energy": "O 81%, P 19%", "motion": "bends P₂O₇ groups"}, {"frequency_cm-1": 367, "symmetry": "Au", "relative_intensity": 22, "raman_active": false, "kinetic_energy": "O 50%, Mn 40%"}, {"frequency_cm-1": 398, "symmetry": "Ag", "relative_intensity": null, "raman_active": true, "kinetic_energy": "O 96%", "motion": "bends P₂O₇ groups"}, {"frequency_cm-1": 404, "symmetry": "Au", "relative_intensity": 3, "raman_active": false, "kinetic_energy": "O 63%, Mn 25%", "motion": "bends P₂O₇ groups"}, {"frequency_cm-1": 405, "symmetry": "Ag", "relative_intensity": null, "raman_active": true, "kinetic_energy": "O 86%", "motion": "bends P₂O₇ groups"}, {"frequency_cm-1": 406, "symmetry": "Au", "relative_intensity": 8, "raman_active": false, "kinetic_energy": "O 79%, Mn 17%", "motion": "bends P₂O₇ groups"}, {"frequency_cm-1": 431, "symmetry": "Ag", "relative_intensity": null, "raman_active": true, "kinetic_energy": "O 94%", "motion": "bends P₂O₇ groups"}, {"frequency_cm-1": 434, "symmetry": "Au", "relative_intensity": 12, "raman_active": false, "kinetic_energy": "O 78%", "motion": "bends P₂O₇ groups"}, {"frequency_cm-1": 452, "symmetry": "Ag", "relative_intensity": null, "raman_active": true, "kinetic_energy": "O 93%", "motion": "bends P₂O₇ groups"}, {"frequency_cm-1": 452, "symmetry": "Au", "relative_intensity": 15, "raman_active": false, "kinetic_energy": "O 71%, P 17%", "motion": "bends P₂O₇ groups"}, {"frequency_cm-1": 476, "symmetry": "Au", "relative_intensity": 12, "raman_active": false, "kinetic_energy": "O 67%, Mn 28%", "motion": "bends P₂O₇ groups"}, {"frequency_cm-1": 479, "symmetry": "Ag", "relative_intensity": null, "raman_active": true, "kinetic_energy": "O 61%, P 39%", "motion": "bends P₂O₇ groups"}, {"frequency_cm-1": 495, "symmetry": "Ag", "relative_intensity": null, "raman_active": true, "kinetic_energy": "O 73%, P 27%", "motion": "bends P₂O₇ groups"}, {"frequency_cm-1": 514, "symmetry": "Au", "relative_intensity": 10, "raman_active": false, "kinetic_energy": "O 58%, Mn 29%", "motion": "stretches Mn–O"}, {"frequency_cm-1": 521, "symmetry": "Ag", "relative_intensity": null, "raman_active": true, "kinetic_energy": "O 70%, P 30%", "motion": "bends P₂O₇ groups"}, {"frequency_cm-1": 538, "symmetry": "Au", "relative_intensity": 0, "raman_active": false, "kinetic_energy": "O 52%, P 24%, Mn 24%", "motion": "bends P₂O₇ groups"}, {"frequency_cm-1": 558, "symmetry": "Au", "relative_intensity": 4, "raman_active": false, "kinetic_energy": "O 56%, P 22%, Mn 22%", "motion": "bends P₂O₇ groups"}, {"frequency_cm-1": 569, "symmetry": "Ag", "relative_intensity": null, "raman_active": true, "kinetic_energy": "O 79%, P 21%", "motion": "bends P₂O₇ groups"}, {"frequency_cm-1": 585, "symmetry": "Ag", "relative_intensity": null, "raman_active": true, "kinetic_energy": "O 72%, P 28%", "motion": "bends P₂O₇ groups"}, {"frequency_cm-1": 608, "symmetry": "Au", "relative_intensity": 3, "raman_active": false, "kinetic_energy": "O 73%", "motion": "bends P₂O₇ groups"}, {"frequency_cm-1": 608, "symmetry": "Ag", "relative_intensity": null, "raman_active": true, "kinetic_energy": "O 72%, P 28%", "motion": "bends P₂O₇ groups"}, {"frequency_cm-1": 621, "symmetry": "Au", "relative_intensity": 1, "raman_active": false, "kinetic_energy": "O 60%, P 26%", "motion": "bends P₂O₇ groups"}, {"frequency_cm-1": 644, "symmetry": "Au", "relative_intensity": 13, "raman_active": false, "kinetic_energy": "O 58%, P 27%, Mn 16%", "motion": "bends P₂O₇ groups"}, {"frequency_cm-1": 766, "symmetry": "Au", "relative_intensity": 6, "raman_active": false, "kinetic_energy": "P 52%, O 45%", "motion": "stretches P–O symmetrically"}, {"frequency_cm-1": 787, "symmetry": "Ag", "relative_intensity": null, "raman_active": true, "kinetic_energy": "O 55%, P 45%", "motion": "stretches P–O symmetrically"}, {"frequency_cm-1": 919, "symmetry": "Au", "relative_intensity": 44, "raman_active": false, "kinetic_energy": "O 80%, P 20%", "motion": "stretches P–O"}, {"frequency_cm-1": 939, "symmetry": "Ag", "relative_intensity": null, "raman_active": true, "kinetic_energy": "O 80%, P 20%", "motion": "stretches P–O antisymmetrically"}, {"frequency_cm-1": 1006, "symmetry": "Au", "relative_intensity": 100, "raman_active": false, "kinetic_energy": "O 60%, P 40%", "motion": "stretches P–O antisymmetrically"}, {"frequency_cm-1": 1026, "symmetry": "Au", "relative_intensity": 42, "raman_active": false, "kinetic_energy": "O 69%, P 31%", "motion": "stretches P–O antisymmetrically"}, {"frequency_cm-1": 1029, "symmetry": "Ag", "relative_intensity": null, "raman_active": true, "kinetic_energy": "O 92%", "motion": "stretches P–O"}, {"frequency_cm-1": 1038, "symmetry": "Au", "relative_intensity": 75, "raman_active": false, "kinetic_energy": "O 64%, P 36%", "motion": "stretches P–O antisymmetrically"}, {"frequency_cm-1": 1043, "symmetry": "Au", "relative_intensity": 16, "raman_active": false, "kinetic_energy": "O 76%, P 23%", "motion": "stretches P–O"}, {"frequency_cm-1": 1060, "symmetry": "Au", "relative_intensity": 28, "raman_active": false, "kinetic_energy": "O 74%, P 25%", "motion": "stretches P–O antisymmetrically"}, {"frequency_cm-1": 1062, "symmetry": "Ag", "relative_intensity": null, "raman_active": true, "kinetic_energy": "O 65%, P 35%", "motion": "stretches P–O antisymmetrically"}, {"frequency_cm-1": 1078, "symmetry": "Ag", "relative_intensity": null, "raman_active": true, "kinetic_energy": "O 64%, P 36%", "motion": "stretches P–O antisymmetrically"}, {"frequency_cm-1": 1086, "symmetry": "Ag", "relative_intensity": null, "raman_active": true, "kinetic_energy": "O 71%, P 29%", "motion": "stretches P–O antisymmetrically"}, {"frequency_cm-1": 1092, "symmetry": "Au", "relative_intensity": 15, "raman_active": false, "kinetic_energy": "O 78%, P 20%", "motion": "stretches P–O"}, {"frequency_cm-1": 1109, "symmetry": "Ag", "relative_intensity": null, "raman_active": true, "kinetic_energy": "O 80%, P 20%", "motion": "stretches P–O"}, {"frequency_cm-1": 1218, "symmetry": "Ag", "relative_intensity": null, "raman_active": true, "kinetic_energy": "O 60%, P 40%", "motion": "stretches P–O antisymmetrically"}]}, "ground_state": {"method": "r²SCAN+U", "program": "dft", "energy_above_hull_meV_per_atom": 0, "magnetic_order": "antiferromagnetic"}, "notes_on_the_results": {"notes": ["The Born charges, as means over directions and each element's atoms, are 4.67 for Mn, 4.67 for P and −2.00 for O. A line's dipole needn't follow from the mean Born charges, since their principal values run from 3.02 to 5.43 for Mn, from 2.62 to 6.13 for P and from −4.55 to −0.76 for O."]}, "run_times": {"this_property": ["r²SCAN+U finite-difference Γ-point phonons with their ground state (40 atoms, 40 k-points, spin-polarised): 23 min on 16 vCPUs (AMD EPYC).", "r²SCAN+U single point with Berry-phase polarisation, 61 runs (40 atoms, 54 k-points, spin-polarised): 10 to 62 s each on 16 vCPUs, summing to 47 min.", "HSE06 single point (40 atoms, 12 k-points, spin-polarised): 42 s on 16 vCPUs (AMD EPYC).", "HSE06 DFPT permittivity and Born charges with their ground state (40 atoms, 12 k-points, further k-points of its own for the field's response, spin-polarised): 7.4 min on 32 vCPUs (AMD EPYC).", "Together these used 23 vCPU-hours."]}}